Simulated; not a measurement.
{"formula": "YbRhF6", "space_group": "Fm-3m", "property": "Bader charges", "method": {"name": "r²SCAN, with Bader's analysis of the density", "program": "our DFT code", "known_error": "In our tests on over 100 crystals, our DFT code's and VASP's mean charges of an element differed by 0.01 e in the median, and by about 0.3 e at most, in perchlorates, where our DFT code's match a calculation with all the electrons."}, "notes": ["A Bader charge is not an oxidation state: in a salt it's usually smaller, and in an alloy it also counts how the atoms share the space.", "Our own script averages the atoms' charges, and gives any maximum of the density on a bond between two like atoms of a non-metal or metalloid to those atoms.", "The values leave out spin–orbit coupling.", "The remaining notes are on the crystal's structure and ground state.", "r²SCAN binds trivalent Yb too weakly, by about 0.6 eV for each Yb atom beyond its usual error, and divalent YbCl₂ by 0.4, in our tests against measurement. It also puts Yb's filled 4f levels too high, which narrows the gap of a compound of divalent Yb or closes it.", "Beside the open 4f shell of trivalent Ce, Eu or Yb, the gap in r²SCAN usually opens at the 4f levels, and was 4 to 8 times too narrow in our tests on five oxides.", "r²SCAN can choose the wrong magnetic order, or give one to a crystal that really has none."], "caution": "Some of these results are doubtful; see the notes after them.", "structure": {"cell": {"a": 8.203}, "sites": [["Yb", "4a", 0, 0, 0], ["Rh", "4b", 0.5, 0.5, 0.5], ["F", "24e", 0.2602, 0, 0]], "relaxed_in": "r²SCAN", "starting_structure": "a calculated one from the Open Quantum Materials Database"}, "values": {"mean_charges_e": null}, "ground_state": {"method": "r²SCAN", "program": "our DFT code", "energy_above_hull_meV_per_atom": 67, "magnetic_order": "ferromagnetic", "kind_of_order_is_decided_in_this_method": false}, "notes_on_the_results": {"notes": ["A run for this analysis departs from the ground state's: the energy differs by over 25 meV per atom. So one of the two isn't converged, or they are in different states. For that reason its figures, which follow, don't count as the crystal's values.", "Bader charges, in e, as each element's mean: Yb +2.30, Rh +1.81 and F −0.69.", "The atoms' regions have mean volumes, in Å³, of: Yb 12.4, Rh 11.8 and F 16.1. They leave out 12% of the cell, where the density is under 0.001 electrons per bohr³.", "The remaining notes are on the crystal's structure and ground state.", "Another structure of this formula, one built by analogy with a form of CaRhF₆, in space group R-3, lies 19 meV per atom below the crystal.", "The magnetic order is undecided, since the lowest states are too close to rank with confidence.", "A distortion to a lower symmetry strains the crystal by up to 0.5%, which is averaged out in the structure that is given."]}, "run_times": {"this_property": ["Our DFT code, r²SCAN single point with Bader charges (8 atoms, 7×7×7 k-mesh, spin-polarised): 37 s on 4 vCPUs (Intel Xeon)."]}}